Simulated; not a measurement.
{"formula": "Cu2PdTe6", "space_group": "P-31m", "property": "optical response and colour of a metal", "method": {"name": "r²SCAN+rVV10", "program": "dft", "known_error": "In our tests on 21 metals, its reflectance near 633 nm missed the measured one by 4 percentage points in the median, but by 19 to 28 in copper, TiN and AuAl₂, and in an earlier test by 38 in VN."}, "notes": ["The spectrum is that of independent particles, without local fields or spin–orbit coupling. The free electrons' damping isn't calculated, but taken as 0.1 eV. The transitions between bands are smeared by 0.1 eV, and their lifetimes, which would smooth peaks and dips, are left out.", "A reflectance is a flat surface's at normal incidence, and the colour is that of its mirror reflection in daylight. They and ε are means over polarisations. The film is free-standing and has that mean ε, and the sunlight is AM1.5G. The sphere is far smaller than the wavelength, and a value for a range is a mean over photon energy.", "r²SCAN+rVV10 puts the filled d bands of Cu too high, so any transitions from them begin too low, in a true metal by some tenths of an eV. Local fields would change ε most for light polarised perpendicular to its layers.", "The lowest plasmon is taken as the first energy at which ε₁ rises through zero with an ε₂ under 2, or under 5 if that zero is sharp. The strongest peak of energy loss can lie far higher. Over 8 eV ε₁ often grazes zero, so the plasmon can be many eV wide, and another zero could have counted. Its energy hasn't been tested against measurement."], "structure": {"cell": {"a": 6.927, "c": 5.125}, "sites": [["Cu", "2c", "1/3", "2/3", 0], ["Pd", "1a", 0, 0, 0], ["Te", "6k", 0.3338, 0, 0.2709]], "relaxed_in": "r²SCAN+rVV10", "starting_structure": "a calculated one from the Alexandria database"}, "values": {"unscreened_plasma_energy_of_free_electrons_eV": 5.74, "least_unscreened_plasma_energy_over_polarisations_eV": 5.53, "polarisation_of_plasmon_and_onset": "none, as they are those of the mean ε", "lowest_plasmon_eV": 17.67, "interband_onset_eV": null, "reflectance_percent": {"450 nm": 79, "550 nm": 82, "633 nm": 83, "650 nm": 83}, "permittivity_at_633_nm": {"ε1": -25, "ε2": 15}, "interband_ε2": {"0.5 eV": 124, "0.75 eV": 69, "1 eV": 59, "1.25 eV": 48, "1.5 eV": 32, "2 eV": 14, "3 eV": 4.1, "5 eV": 4.5}, "plasmonic_quality_−ε1/ε2_at_633_nm": 1.7, "colour_CIELAB": {"L*": 93, "a*": 0, "b*": 2, "C*": 2}, "sunlight_absorbed_by_an_opaque_piece_percent": 19, "daylight_through_a_10_nm_film_percent": 25, "width_of_hyperbolic_range_eV": 0.0, "absorption_of_a_small_sphere_in_water_um2_per_um3": {"400 to 700 nm": 15, "700 to 1350 nm": 2.1}, "mean_interband_ε2_from_800_to_2500_nm": 61}, "ground_state": {"method": "r²SCAN+rVV10", "program": "dft", "energy_above_hull_meV_per_atom": 21, "magnetic_order": "none"}, "notes_on_the_results": {"notes": ["The free electrons' plasma energy is 5.74 eV (5.5 across c and 6.1 along c). The mean ε₁ first rises through zero at 5.77 eV, but with an ε₂ of 4.5 that is too damped to count as a plasmon. With such a loss a zero counts only if its width is under a fifth of its energy, and this one's width is more than that energy. The lowest zero that is sharp, or has little loss, is the plasmon at 17.67 eV.", "Up to 8 eV, the mean ε₂ of the transitions between bands has local peaks of 5.2 at 4.4 eV and 5.5 at 6.8 eV. It is already over 1 at 0.3 eV, the lowest energy that is looked at, so no onset is given. A clear window, in which it stays under 1 just above the plasmon, is looked for only where the plasmon lies under 5 eV.", "Between 0.5 and 5 eV, a small sphere of it in water absorbs with its most prominent peak at 3.55 eV, where its cross-section for each volume is 93 μm² per μm³ and ε is −2.6 + 3.4i for the polarisation that absorbs most. The sphere's plasmon needs ε₁ near −3.5 and a small ε₂.", "From 5.18 eV to 6.74 eV, ε₁ is negative for one polarisation and positive for another, and that is the widest of several such stretches. But to count as hyperbolic it has to be larger in size than ε₂ in both, and no such range is 0.05 eV wide. Within that stretch it comes nearest at 6.04 eV, where ε is 1.1 + 5.2i across c and −1.3 + 3.7i along c."]}, "run_times": {"this_property": ["r²SCAN+rVV10 single point with independent-particle optics (9 atoms, 324 k-points, 143 bands, k·p interpolation between the k-points): 2.2 min on 4 vCPUs (AMD EPYC)."]}}